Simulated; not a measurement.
{"formula": "NiMoO4", "space_group": "P2/c", "property": "magnetic ground state among collinear orders", "method": {"name": "r²SCAN+U (U = 2.4 eV on Ni and 2.7 eV on Mo)", "program": "dft", "known_error": "On oxides and halides with a U in our tests, it told rightly whether a magnet has a net moment or is an antiferromagnet in 158 of 184, missed measured ordered moments by 0.3 μB on average, and gave an order to 10 of 11 that really have none."}, "notes": ["The moments are spins alone, and a site's is that within a sphere whose radius is about 0.4 of its atom's shortest bond.", "A label such as O1 counts that element's sites, in the structure's order.", "In our tests on oxides of divalent Mn or Ni, the gap in r²SCAN with a U was mostly too narrow, by up to 1.8 eV."], "caution": "Some of these results are doubtful; see the notes after them.", "structure": {"cell": {"a": 4.603, "b": 5.687, "c": 4.871, "beta": 90.78}, "sites": [["Ni", "2e", 0, 0.161, 0.25], ["Mo", "2f", 0.5, 0.6862, 0.25], ["O", "4g", 0.2425, 0.1219, 0.9055], ["O", "4g", 0.2798, 0.3922, 0.4341]], "relaxed_in": "r²SCAN+U (U = 2.4 eV on Ni and 2.7 eV on Mo)", "starting_structure": "a calculated one from the Materials Project"}, "values": {"magnetic_order": "antiferromagnetic", "kind_of_order_is_decided_in_this_method": true, "net_moment_μB_per_formula_unit": 0.0, "site_moments_μB": {"Ni": [1.69, -1.69], "O1": [0.04, -0.04]}, "list_of_orders": [{"order": "the ground state's order (spins opposed in none of the Ni–Ni pairs at 3.05 Å, none at 4.56 Å, all at 4.60 Å and none at 5.69 Å)", "energy_meV_per_magnetic_atom": -10.2}, {"order": "spins opposed in none of the Ni–Ni pairs at 3.05 Å, all at 4.56 Å, all at 4.60 Å and all at 5.69 Å", "energy_meV_per_magnetic_atom": -6.0}, {"order": "spins opposed in half of the Ni–Ni pairs at 3.05 Å, half at 4.56 Å, all at 4.60 Å and none at 5.69 Å", "energy_meV_per_magnetic_atom": -4.8}, {"order": "spins opposed in none of the Ni–Ni pairs at 3.05 Å, all at 4.56 Å, none at 4.60 Å and all at 5.69 Å", "energy_meV_per_magnetic_atom": -4.6}, {"order": "spins opposed in all of the Ni–Ni pairs at 3.05 Å, all at 4.56 Å, none at 4.60 Å and none at 5.69 Å", "energy_meV_per_magnetic_atom": -3.2}, {"order": "parallel spins", "energy_meV_per_magnetic_atom": 0}]}, "measured": ["The measured magnetic order is antiferromagnetic, at low temperature (quoted by Gómez et al., Chemistry of Materials, 2026).", "A real order can be non-collinear, or repeat over a longer distance than any of the few arrangements that are calculated."], "ground_state": {"method": "r²SCAN+U", "program": "dft", "energy_above_hull_meV_per_atom": 0}, "notes_on_the_results": {"notes": ["By their coarse meshes of k-points, the list's energies can be several meV off.", "Spins are parallel out to 4.56 Å, and opposed in all of the Ni–Ni pairs at 4.60 Å and in none at 4.87 Å. The spins form alternating (100) layers, 4.6 Å apart.", "This is the lowest state found from 13 collinear starts. The list's distances and energies, per Ni, are from rougher runs with fewer k-points, on the structure relaxed from parallel spins. With the full k-points, and relaxed only where that promised a gain, this state lies 10.2 meV per Ni below parallel spins. The list leaves out further states, from −3.7 up."]}}